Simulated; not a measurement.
{"property": "the formation energy and dipole of a step, from a vicinal face", "crystal": "fcc Al", "terrace": "(100)", "step": "the step along [011]", "vicinal_face": "(11 -1 1)", "PBEsol_sizes_ang": {"terraces' width": 15.62, "step's period": 2.84, "step's height": 2.01}, "series": ["The step along [011] on Al(100), by the terraces' width", "The step along [011] between (100) terraces, on the (11 -1 1) faces of fcc crystals, by the crystal"], "method": "Plane-wave PAW DFT in VASP 6.6.1, in r²SCAN+rVV10, PBEsol, RPBE and LDA, with the dataset Al (made for PBE), a cutoff of 400 eV and 0.6 eV of first-order Methfessel–Paxton smearing, from which the energies are extrapolated to none. In rVV10, b is 11.95. PBEsol relaxed the atoms, keeping their symmetry, until no force passed 0.008 eV/Å, with rough real-space projectors and 57 k-points in the whole zone. Each method's energy is a single point on that structure, stretched to the method's own bulk lattice, on 165 k-points in PBEsol and as dense a mesh in the others. Each slab's energy includes a small correction for the truncation of its Ewald sum. The runs have no spin. There is no spin–orbit, zero-point or thermal term. No reconstruction was tried, though some real faces and edges have one.", "definitions": "A vicinal face is a regular staircase of terraces and steps, each one layer high. The step's energy is the face's energy less that of its terraces, for each period or length of step, so it includes the steps' interaction at this spacing. The terraces' part is read from a straight line through the energies of relaxed flat slabs of 7 to 19 layers, whose single points have 1600 k-points, at as many Al atoms for the area projected on the terrace. That fit, and the mean that gives the terrace's work function, weight the thicker slabs more. The dipole is the fall in the work function from the flat terrace's, times the face's area for each period of step and the vacuum's permittivity, and is positive with its positive end outward. Each slab was cut from the bulk crystal with a centre of inversion, so that its two faces are alike, and no atom is held. Lengths are in Å, and atoms are listed from the outermost in. Neighbours are those within 3.41 Å as cut. An atom's move and the mean change in its distances to them are from the slab as cut.", "known_errors": "This method missed our check against 13 measured step energies, some of which are free energies at high temperature. r²SCAN+rVV10's median error was 17% (PBEsol 11%, LDA 14%, RPBE 41%), within our mark of 20%, but only 61% of clearly different pairs came in the right order, where we asked for 80%. Its eight values on Cu, Ag, Pt and Pb were all within 20%, and two on TiN(100) within 31%. On Nb(110) it was five times the measured value, whose surface probably held oxygen. Its dipoles were 28% under the measured one on Cu(111), and 76% under on Pt(111). In PBEsol tests, steps' energies on Cu(111), Cu(100), Ru(0001), Mo(110) and Ir(111) stayed within ±1.5% in slabs 16 to 24 Å thick. Al's were up to 17% higher at 18 Å than at 24 Å with a denser k-mesh and wider smearing, and their dipoles were up to 3.5 times as large, or of the other sign. From 24 to 36 Å, four of Al's then stayed within ±3%, though their dipoles still moved by 10 to 28%. One on Ir(110) varied by ±9% from 18 to 30 Å, one on Pb(100) by ±10% from 18 to 24 Å, and one on Pb(111) by ±13% from 18 to 36 Å. On wide terraces of Cu and Ag, a k-mesh 1.7 times as dense each way moved them by 1 to 3%. Relaxing in each method moved those on Cu, Ru, Mo and TiN(100) by at most 0.5%. None of 13 steps found a lower structure when shaken in a cell twice as long.", "step_energy_meV_per_period": {"r²SCAN+rVV10": 123, "PBEsol": 114, "RPBE": 82, "LDA": 111}, "step_energy_meV_per_ang": {"r²SCAN+rVV10": 43.6, "PBEsol": 40.0, "RPBE": 28.6, "LDA": 39.4}, "changes_in_PBEsol's_energy_per_period_in_numerical_checks": {"a slab about 18 Å thick in place of 24": "+14 meV (13%)", "a k-mesh about 1.25 times as coarse each way": "-3 meV (2%)", "the two flat slabs of the nearest thicknesses in place of the line through all": "+1 meV (1%)"}, "vicinal_face's_surface_energy_J_per_m2": {"r²SCAN+rVV10": 1.283, "PBEsol": 1.131, "RPBE": 0.892, "LDA": 1.135}, "vicinal_face's_work_function_eV": {"r²SCAN+rVV10": 4.39, "PBEsol": 4.3, "RPBE": 4.18, "LDA": 4.4}, "change_in_PBEsol's_dipole_on_the_thinner_slab": "+0.023 debye", "in_PBEsol": {"missing_neighbours_per_period_beyond_the_terraces'": 1.0, "estimate_from_the_terrace's_energy_and_square_roots_of_neighbour_counts_meV_per_period": 145, "fall_in_the_step's_energy_by_relaxation_meV_per_period": 28, "slab": {"face": "(11 -1 1)", "atoms": {"Al": 66}, "thickness_in_the_terrace's_layers": 12.0, "cell_ang": [[2.84, 0.0, 0.0], [1.42, 15.747, 0.0], [0.0, 0.0, 35.5]], "upper_face's_atoms_that_lack_neighbours": ["Al at 1.42 12.69 29.47; 7 neighbours; moved by +0.00 -0.11 -0.05; bonds -0.8%", "Al at 1.42 9.93 29.16; 8 neighbours; moved by +0.00 -0.05 +0.00; bonds +0.0%", "Al at 1.42 7.14 28.81; 8 neighbours; moved by +0.00 -0.03 +0.02; bonds +0.1%", "Al at 1.42 4.35 28.47; 8 neighbours; moved by +0.00 +0.00 +0.04; bonds +0.2%", "Al at 1.42 1.55 28.13; 8 neighbours; moved by +0.00 +0.01 +0.06; bonds +0.1%", "Al at 2.84 14.50 27.85; 10 neighbours; moved by +0.00 +0.03 +0.14; bonds +0.9%"]}}, "terrace's_surface_energy_J_per_m2": {"r²SCAN+rVV10": 1.249, "PBEsol": 1.099, "RPBE": 0.871, "LDA": 1.103}, "terrace's_work_function_eV": {"r²SCAN+rVV10": 4.4, "PBEsol": 4.31, "RPBE": 4.2, "LDA": 4.42}, "bulk_lattices_ang": {"r²SCAN+rVV10": {"a": 3.983}, "PBEsol": {"a": 4.016}, "RPBE": {"a": 4.061}, "LDA": {"a": 3.99}}, "doubts": ["Some of these results are doubtful; see the notes after them."], "notes_on_the_results": {"doubts": ["A numerical check moves PBEsol's 114 meV by 14 meV, so the values may be off by about as much.", "The thinner slab moves PBEsol's dipole of 0.020 debye by 0.023, so the dipoles are only rough."]}, "run_times": ["r²SCAN+rVV10 fit of a bulk lattice, in VASP (1 atoms): 88 s on 16 vCPUs (AMD EPYC).", "PBEsol fit of a bulk lattice, in VASP (1 atoms): 15 s on 16 vCPUs (AMD EPYC).", "RPBE fit of a bulk lattice, in VASP (1 atoms): 16 s on 16 vCPUs (Intel Xeon).", "LDA fit of a bulk lattice, in VASP (1 atoms): 16 s on 16 vCPUs (AMD EPYC).", "PBEsol relaxation of a slab, in VASP, 2 runs (49 to 66 atoms): 294 to 442 s each on 32 vCPUs (Intel Xeon).", "r²SCAN+rVV10 single point of a slab, in VASP (66 atoms): 2,522 s on 32 vCPUs (Intel Xeon).", "PBEsol relaxation of a slab, in VASP, 13 runs (7 to 19 atoms): 78 to 549 s each on 16 vCPUs (AMD EPYC, Intel Xeon).", "r²SCAN+rVV10 single point of a slab, in VASP, 17 runs (7 to 19 atoms): 159 to 1,488 s each on 16 vCPUs (AMD EPYC, Intel Xeon).", "PBEsol single point of a slab, in VASP, 3 runs (49 to 66 atoms): 775 to 1,125 s each on 32 vCPUs (AMD EPYC, Intel Xeon).", "PBEsol single point of a slab, in VASP, 13 runs (7 to 19 atoms): 75 to 418 s each on 16 vCPUs (AMD EPYC, Intel Xeon).", "RPBE single point of a slab, in VASP (66 atoms): 1,161 s on 32 vCPUs (Intel Xeon).", "RPBE single point of a slab, in VASP, 13 runs (7 to 19 atoms): 56 to 582 s each on 16 vCPUs (AMD EPYC, Intel Xeon).", "LDA single point of a slab, in VASP (66 atoms): 917 s on 32 vCPUs (AMD EPYC).", "LDA single point of a slab, in VASP, 13 runs (7 to 19 atoms): 46 to 419 s each on 16 vCPUs (AMD EPYC, Intel Xeon)."]}